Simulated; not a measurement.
{"formula": "YMg2Cu2", "space_group": "P2_1/m", "property": "Bader charges", "method": {"name": "r²SCAN, with Bader's analysis of the density", "program": "our DFT code", "known_error": "In our tests on over 100 crystals, our DFT code's and VASP's mean charges of an element differed by 0.01 e in the median, and by about 0.3 e at most, in perchlorates, where our DFT code's match a calculation with all the electrons."}, "notes": ["Sites are numbered by element in the order of the structure's list, and are given only where an element's atoms differ by 0.05 e or more.", "A Bader charge is not an oxidation state: in a salt it's usually smaller, and in an alloy it also counts how the atoms share the space.", "Our own script averages the atoms' charges, and gives any maximum of the density on a bond between two like atoms of a non-metal or metalloid to those atoms.", "Electrons between the atoms, as in an electride, count as an atom's unless the density has a maximum there."], "structure": {"cell": {"a": 5.175, "b": 4.557, "c": 8.704, "beta": 106.07}, "sites": [["Y", "2e", 0.2197, 0.25, 0.2599], ["Mg", "2e", 0.2095, 0.25, 0.6364], ["Mg", "2e", 0.6438, 0.25, 0.9904], ["Cu", "2e", 0.0881, 0.25, 0.9161], ["Cu", "2e", 0.6533, 0.25, 0.5349]], "relaxed_in": "r²SCAN", "starting_structure": "a calculated one from the Alexandria database"}, "values": {"mean_charges_e": {"Y": 1.52, "Mg": 1.36, "Cu": -2.12}, "charges_of_unlike_sites_e": {"Mg1": 1.39, "Mg2": 1.33, "Cu1": -2.51, "Cu2": -1.74}, "mean_basin_volumes_Å3": {"Y": 17.7, "Mg": 8.5, "Cu": 31.9}}, "ground_state": {"method": "r²SCAN", "program": "our DFT code", "energy_above_hull_meV_per_atom": 69, "magnetic_order": "none"}, "run_times": {"this_property": ["Our DFT code, r²SCAN single point with Bader charges (10 atoms, 480 k-points): 31 s on 16 vCPUs (Intel Xeon)."]}}